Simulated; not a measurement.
{"formula": "MgHgSe2", "space_group": "I-42d", "property": "electric field gradients and quadrupole couplings", "method": {"name": "r²SCAN+rVV10", "program": "dft", "known_error": "These runs use's own PAW data, which differ from the ground state's."}, "notes": ["The gradients are for atoms at rest. Vzz is the tensor's principal value of largest size. A coupling is the size of eQVzz/h, for the isotope's tabulated quadrupole moment Q (Stone, IAEA, INDC(NDS)-0833, 2021).", "Spin–orbit coupling is left out, which can move the gradients at and beside Hg. In our tests it moved some heavy elements' by next to nothing, and Bi's in Bi₂Se₃ by over half.", "We haven't compared a gradient at Hg with measurement, so the known error doesn't cover it.", "The remaining notes are on the crystal's structure and ground state.", "The gap in r²SCAN+rVV10 is typically 20 to 30% too narrow, by our tests."], "caution": "Some of these results are doubtful; see the notes after them.", "values": {"sites": {"Mg": {"Vzz_1e21_V_per_m2": -0.2, "asymmetry": 0.0, "isotope": "25Mg", "quadrupole_coupling_size_MHz": 0.986, "highest_NQR_line_MHz": 0.296}, "Hg": {"Vzz_1e21_V_per_m2": 1.04, "asymmetry": 0.0, "Vzz_axis": "along c", "isotope": "201Hg", "quadrupole_coupling_size_MHz": 9.72, "highest_NQR_line_MHz": 4.86}, "Se": {"Vzz_1e21_V_per_m2": -12.9, "asymmetry": 0.83}}}, "structure": {"cell": {"a": 6.01, "c": 12.147}, "sites": [["Mg", "4a", 0, 0, 0], ["Hg", "4b", 0, 0, 0.5], ["Se", "8d", 0.2347, 0.25, 0.125]], "relaxed_in": "r²SCAN+rVV10", "starting_structure": "a calculated one from the Alexandria database"}, "ground_state": {"method": "r²SCAN+rVV10", "program": "dft", "energy_above_hull_meV_per_atom": 36, "magnetic_order": "none"}, "notes_on_the_results": {"notes": ["Where the asymmetry is near 1, Vzz's sign and axis say little."]}, "run_times": {"this_property": ["r²SCAN+rVV10 single point with electric field gradients (8 atoms, 200 k-points): 46 s on 4 vCPUs (Intel Xeon)."]}}